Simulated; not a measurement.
{"formula": "La3Ag2In4", "space_group": "C2/m", "property": "surface energy and work function", "of": {"face": "(2 0 -1)", "termination": "half a plane of La, with Ag at 0.40 Å beneath it as cut"}, "method": {"name": "r²SCAN on a slab", "program": "dft", "known_error": "In our r²SCAN tests on four faces of Fe and Ni, work functions were 0.25 to 1.0 eV too low, and Fe's mean surface energy matched measurement; other magnets' are untested."}, "notes": ["The slab was started in the crystal's magnetic order, and no other was tried at the face.", "The surface stress is rough: in our test on one face of a metal, it went from 0.8 to 1.9 N/m with the mesh and the thickness.", "The cut leaves half of one plane on each side, and a face that ends in a whole plane can have very different values.", "The cut breaks 13.9 La–Ag (3.38 to 3.45 Å), 13.9 La–In (3.28 to 3.57 Å), 4.6 Ag–In (2.86 Å) and 2.3 La–La (3.84 Å) bonds per nm², for the two new faces together.", "The slab is bare and stoichiometric. A learned potential (PET-OMat) chose its cut and starting positions, from which r²SCAN relaxed it. A reconstruction may have been missed, and no other thickness was tried."], "caution": "The crystal's structure or ground state is in some doubt; see the notes after the results.", "structure": {"cell": {"a": 11.604, "b": 4.928, "c": 9.397, "beta": 114.39}, "sites": [["La", "2a", 0, 0, 0], ["La", "4i", 0.3257, 0, 0.3481], ["Ag", "4i", 0.4002, 0, 0.7304], ["In", "4i", 0.0298, 0, 0.3626], ["In", "4i", 0.2585, 0, 0.917]], "relaxed_in": "r²SCAN", "starting_structure": "a calculated one from the Alexandria database", "slab": {"atoms": 36, "thickness_A": 11.3, "surface_cell": {"a": 4.93, "b": 17.54, "gamma": 90.0}}}, "values": {"surface_energy_J_per_m2": 0.97, "work_function_eV": 2.91, "tensile_surface_stress_averaged_over_directions_N_per_m": 0.7, "outer_atoms_move_out_from_slab_middle_A": {"La": -0.19}}, "ground_state": {"method": "r²SCAN", "program": "dft", "energy_above_hull_meV_per_atom": 6, "magnetic_order": "ferromagnetic"}, "notes_on_the_results": {"notes": ["Another cut of this face gives 0.98 J/m², as the mean of its two sides.", "The remaining notes are on the crystal's structure and ground state.", "DFT often gives a metal weak moments that the real one lacks, so this one's may not be real."]}, "run_times": {"this_property": ["The learned potential PET-OMat, first guess at the structure, which DFT may not use (9 atoms): 7 s on 4 vCPUs (AMD EPYC).", "The learned potential PET-OMat, screening and relaxations of candidate slabs, 3 runs (at most 96 atoms): from 36 s (1 face) to 4.4 min (15 faces) on 16 vCPUs, summing to 5.8 min.", "r²SCAN relaxation in a fixed cell, 5 runs (spin-polarised, cell with vacuum): from 55 s (18 atoms, 64 k-points, 4 steps) to 9.5 min (36 atoms, 24 k-points, 9 steps) on 16 vCPUs, summing to 20 min.", "r²SCAN single point, 9 runs: from 30 s (9 atoms, 968 k-points) to 4.0 min (18 atoms, 528 k-points, spin-polarised) on 16 vCPUs, summing to 20 min.", "Together these used 12 vCPU-hours.", "These runs were for 4 cuts of its faces together."]}}